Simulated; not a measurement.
{"formula": "Al2SiS", "space_group": "I-42d", "property": "orbital make-up of the electronic states", "method": {"name": "r²SCAN, with Löwdin's projections of the states", "program": "our DFT code", "known_error": "In our tests on 61 crystals, our DFT code and VASP agreed within 0.05 eV on a centre and 1 point on a share nine times in ten, but another choice of orbitals often changes a share by 10 to 60% of itself, and typically moves a centre by 0.1 eV, or by 0.3 for an early metal's d and 0.7 for a metal's p."}, "notes": ["Our DFT code projects the states on free atoms' orbitals, made orthogonal by Löwdin's method, and our own script averages over energy, so counts and shares are approximate.", "A shell's centre is the mean energy of the middle 80% of its filled states, over all its element's atoms, and its marks are the means around their 10% and 90% points. Its count includes its share of the bonds, so a formally empty shell has one too.", "Energies are from the valence-band top, and states are counted down to −17 eV. A shell may have gaps between its marks, so its centre is a mean and needn't be a level. Weight in a distant band can pull a mark far out, and the centre too.", "The shares of the highest filled and the lowest empty state are means over any states that are degenerate with them. Those within 0.3 eV can differ, since a flatter band nearby can outweigh that state.", "The rest of the states lies in shells that aren't named, such as most elements' outer s, or in no orbital, as between the atoms.", "The remaining notes are on the crystal's structure and ground state.", "The gap in r²SCAN is typically 20 to 30% too narrow, by our tests."], "values": {"filled_shells": {"Al 3p": {"electrons_per_atom": 1.7, "centre_eV": null, "lower_mark_eV": null, "upper_mark_eV": -0.5}, "Si 3p": {"electrons_per_atom": 3.3, "centre_eV": -1.63, "lower_mark_eV": -4.7, "upper_mark_eV": -0.3}, "S 3p": {"electrons_per_atom": 4.6, "centre_eV": -4.49, "lower_mark_eV": -6.1, "upper_mark_eV": -1.9}}, "shares_within_0.3_eV_of_the_valence_band_top_percent": {"Si 3p": 55, "Al 3p": 30, "S 3p": 10, "the rest": 6}, "shares_within_0.3_eV_of_the_conduction_band_bottom_percent": {"Al 3p": 63, "S 3p": 2, "Si 3p": 2, "the rest": 32}, "shares_of_the_highest_filled_state_percent": {"Si 3p": 57, "Al 3p": 23, "S 3p": 14, "the rest": 5}, "shares_of_the_lowest_empty_state_percent": {"Al 3p": 66, "S 3p": 1, "Si 3p": 1, "the rest": 32}}, "structure": {"cell": {"a": 5.545, "c": 11.265}, "sites": [["Al", "8d", 0.2469, 0.25, 0.125], ["Si", "4a", 0, 0, 0], ["S", "4b", 0, 0, 0.5]], "relaxed_in": "r²SCAN", "starting_structure": "a calculated one from the Alexandria database"}, "ground_state": {"method": "r²SCAN", "program": "our DFT code", "energy_above_hull_meV_per_atom": 77, "magnetic_order": "none"}, "notes_on_the_results": {"notes": ["Part of Al 3p lies far down, among the s bands, which pull its lower mark down to −11.6 eV, and can pull its centre too, which comes out at −4.03 eV, so neither is given as a value."]}, "run_times": {"this_property": ["Our DFT code, r²SCAN single point with density of states (8 atoms, 5×5×5 k-mesh, 11×11×11 k-mesh for the density of states): 8 s on 16 vCPUs (AMD EPYC)."]}}